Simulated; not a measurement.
{"formula": "LaB3O6", "space_group": "C2/c", "property": "point defect", "of": {"defect": "N on O's site", "site": ["O", "8f", 0.1062, 0.1142, 0.7163]}, "method": {"name": "r²SCAN supercell at one k-point, searched from several starting structures in PBEsol, relaxed in VASP, given its energies by single points in our DFT code, corrected for its size, and set against HSE06's band edges", "program": "VASP 6.6.1 for the supercells' structures, with our DFT code for their energies, our DFT code for the band edges and the permittivity, and pydefect 0.10.1 for the correction", "known_error": "Twenty-four acceptors' levels were 0.26 eV from measured ones on average, and mostly too deep; formation energies were 0.5 eV off for Schottky and Frenkel pairs, nearly all in halides, and a like calculation of neutral oxygen vacancies was 0.8 eV off. All those tests but the oxygen vacancies' had VASP's energies for the supercells, and not our DFT code's. The cells weren't relaxed again in our DFT code, which would usually change the energies only slightly. A capture's relaxation and emission peak are more sensitive to that."}, "notes": ["The remaining notes are on the crystal's structure and ground state.", "The gap in r²SCAN is typically 20 to 30% too narrow, by our tests."], "caution": "Some of these results are doubtful; see the notes after them.", "values": {"host_band_gap_eV": 7.39, "stable_charges": null, "transition_levels": [{"charges": "+2/+1", "above_valence_band_eV": null, "below_conduction_band_eV": null}, {"charges": "+1/0", "above_valence_band_eV": null, "below_conduction_band_eV": null}, {"charges": "0/-1", "above_valence_band_eV": 2.6, "below_conduction_band_eV": 4.79}], "formation_energy_with_fermi_level_at_valence_band_top_eV": {"+3": null, "+2": null, "+1": null, "0": 2.62, "-1": 5.22}, "formation_energy_with_fermi_level_in_mid_gap_eV": 1.53, "growth_for_these_energies": {"favours_the_defect": "most", "chemical_potentials_from_elements_at_0_K_eV": {"N": -1.03, "O": -3.23}, "in_equilibrium_with": ["the phases into which the crystal would decompose, in its place", "N₂ gas at 1000 K and 1 bar", "solid LaBO₃ from the Materials Project", "solid La₄B₁₄O₂₇ from the Materials Project", "solid BN from the Materials Project"]}, "unpaired_electrons": {"+2": null, "+1": 0, "0": 1, "-1": 0}, "capture_of_a_carrier": {"charge_before": 0, "captures": "electron", "zero_phonon_line_eV": 4.79, "relaxation_energy_eV": 1.41, "mean_phonon_energy_meV": 95, "huang_rhys_factor": null, "classical_barrier_to_nonradiative_capture_eV": null, "emission_peak_if_radiative_eV": 3.39, "emission_width_at_300_K_eV": 0.88}}, "structure": {"cell": {"a": 9.943, "b": 8.177, "c": 6.515, "beta": 127.09}, "sites": [["La", "4e", 0, 0.1994, 0.25], ["B", "4e", 0, 0.7784, 0.25], ["B", "8f", 0.2264, 0.4304, 0.08], ["O", "8f", 0.1029, 0.3123, 0.9893], ["O", "8f", 0.1062, 0.1142, 0.7163], ["O", "8f", 0.2012, 0.4162, 0.4957]], "relaxed_in": "r²SCAN", "starting_structure": "a measured one from the Crystallography Open Database"}, "ground_state": {"method": "r²SCAN", "program": "our DFT code", "energy_above_hull_meV_per_atom": 7, "magnetic_order": "none"}, "notes_on_the_results": {"notes": ["Charges from +3 to −1 were calculated, in a supercell of 80 atoms whose images lie 9.9 Å apart. There, at one mean-value k-point, away from Γ, VASP relaxed 17 defect structures with PBEsol, and then, with r²SCAN, the best at each charge that the defect held. A relaxation stops, often at its first step in the second functional, once it is predicted to gain under 4 meV more in the first or 8 meV in the second, and that gain is counted. One that runs out of steps may have up to 50 meV left. The size correction (after Kumagai and Oba) uses a static permittivity of 8.1 to 9.5 by axis. Of three sites it is on the one that is lowest at a charge of −1, by 0.11 and 0.77 eV in PBEsol. Its other charges were started only there, and on another site its levels may differ.", "Aligned by the mean electrostatic potential, HSE06's valence-band top lies 0.85 eV below r²SCAN's, and its conduction-band bottom 1.03 eV above r²SCAN's, whose gap is 5.52 eV with the supercell's settings. Unless it is said below, a deep level stays put while those edges move, so its depth changes by that edge's shift.", "The formation energies and levels are from single points in our DFT code with r²SCAN, at the same k-point, on the structures that VASP relaxed: the perfect cell's and the defect's at charges of +3, +2, +1, 0 and −1. The elements' energies are our DFT code's too, as the chemical potentials are. The structures, the spins, the orbitals that decide which states count and the relaxation that follows a capture are VASP's. So are r²SCAN's own gap and band edges above.", "At a charge of −1, it has 2 B at 1.42 to 1.47 Å, where O had 2 B at 1.41 to 1.49 Å. At a charge of 0, with one unpaired electron and 70% of the atoms' spin on one N, it has 2 B at 1.44 to 1.52 Å, where O had 2 B at 1.41 to 1.49 Å. At a charge of +2, with one unpaired electron and 82% of the atoms' spin on one N and one O, it has 1 O at 1.40 Å and 2 B at 1.51 to 1.61 Å, where O had 2 B at 1.41 to 1.49 Å, and one O atom has moved 0.9 Å towards the defect's site.", "At a charge of +3 it or the atoms near it can rearrange, but the best such structure that was found didn't come out stable: it has 1 O at 1.25 Å and 1 B at 1.49 Å, where O had 2 B at 1.41 to 1.49 Å (of which 1 B is now 2.64 Å away), and lies 0.9 Å off the site, and 2 B atoms have moved 0.8 to 0.9 Å off their sites.", "These energies put the crystal 7 meV per atom above its competing phases of other formulas, which is within the functional's error, so it is taken as level with them, which narrows the chemical potentials' range or fixes them.", "At a charge of 0 the defect can capture an electron from the conduction-band bottom, which frees 4.79 eV. The atoms then move, by 3.5 amu^½ Å in mass-weighted distance, and give 1.41 eV to phonons, so the emission peaks at 3.39 eV. Of that relaxation, 0.44 eV is the correction for the cell's size, mostly for the ions' polarisation beyond it. The motion and its forces are only those within the cell. By the forces that set off that motion, the phonons' mean energy is 95 meV. That makes the band 0.86 eV wide at half its height in the cold, and 0.88 eV at 300 K. The classical barrier to capture and the Huang–Rhys factor are too sensitive to the small forces that were left on the initial structure to be given. Any error in HSE06's gap passes into these energies. Stiff modes rule the phonons' mean energy, and far softer ones the atoms' motion, so a Huang–Rhys factor made from that energy couldn't be trusted. In our tests in GaN, this method's emission peaks were 0.15 to 0.9 eV too low.", "Much of the conduction-band bottom lies on La, whose 4f levels r²SCAN misplaces, so the defect's levels are less sure than usual.", "The closed shell at a charge of +1 came out unstable beside a stable open one, from whose structure it wasn't started. So a lower form or spin of it may have been missed, and its energy and levels aren't settled.", "These numbers aren't settled, and are only for information. With the Fermi level at the valence-band top, the formation energy came out at 1.67 eV at a charge of +1.", "N₂ and O₂ are taken as no richer than at 1000 K and 1 bar, and all else is at 0 K. With the Fermi level less than 2.17 eV below the conduction-band bottom its energy is below zero, so it would form until it had pushed the Fermi level back.", "The size correction reaches 1.8 eV, so the energy at a charge of +3 is less sure. Its structure at a charge of +1 isn't described here, and may differ by bonds that are broken or made. Only the nearest neighbours are listed, so longer bonds may be left out. HSE06 often makes so wide a gap too narrow, by a few tenths of an eV or, in the widest, by over 2 eV, so levels may lie further from one edge or both than is given, and one just inside the true gap may be missed. The edges' error also passes into the formation energies of charged states, and of those with a shallow or localised carrier.", "Another form of this crystal is 5 meV per atom lower, so this one may be unstable to a distortion that this supercell can't hold.", "With two or more holes, this defect may have a lower structure than the search found, since the atoms around it can then bond or move in more ways than were tried. So the values that this is likeliest to change aren't given, and the others are for the structures that were found."]}, "run_times": {"this_property": ["Our DFT code, r²SCAN single point, 7 runs: from 12 s (20 atoms, 48 k-points) to 32 s (80 atoms, 1 k-point, spin-polarised) on 4 vCPUs, summing to 2.3 min.", "Our DFT code, HSE06 single point with band energies (20 atoms, 3×3×3 k-mesh, bands at 2 k-points): 50 s on 16 vCPUs (AMD EPYC).", "Our DFT code, r²SCAN single point with band energies (20 atoms, 100 k-points, bands at 4 k-points): 13 s on 4 vCPUs (AMD EPYC).", "Our DFT code, r²SCAN DFPT Γ-point phonons, permittivity and Born charges with their ground state (20 atoms, 48 k-points, further k-points of its own for the field's response): 25 s on 16 vCPUs (AMD EPYC).", "pydefect, finite-size charge corrections, 21 runs: 2 to 3 s each on 4 vCPUs (AMD EPYC), summing to 49 s.", "Its runs, timed or not, include those on the perfect crystal, and any on an element, but not those behind its hull of competing phases."]}}